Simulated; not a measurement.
{"series": "Scattering at the faces of RuAl (CsCl type), with a thin quenched layer of SiO2", "what_changes": "the face", "about": "These values are gathered from the members' own records, and the series may have further members that aren't given here. A pair of members is compared in the methods that have both. The methods disagree on it if two put it in opposite orders, each by more than any stated margin, and it's otherwise too close to tell if one is within that margin. Signs are counted likewise. A percentage is null where the mean size is within the margin. Agreement between methods doesn't show that they're right.", "quantities": [{"quantity": "drift_lost", "methods_and_checks": ["Plane-wave PAW DFT in the DFT code gave the probabilities with which the face reflects each Bloch state at the Fermi level of a half-infinite crystal into each other one. Boltzmann's equation then gave what that costs a current along the face, with the crystal's own band velocities and one mean free path for all states. Nothing is fitted. Structures were relaxed in r²SCAN (with rVV10 under a sheet), in cells about 1 nm wide, but for steps and ordered layers. A learned potential first relaxed any defects and roughness, and annealed or melted any cover that was laid at random, which may have ordered. All methods share those structures. Faces and their endings were chosen by their geometry, and not by their energies. drift_lost is 0 for a face that keeps every electron's velocity along it, and 1 for a diffuse one, and it passes 1 where electrons are turned back. One minus it is the specularity that gives a thick film the same resistivity under Fuchs' boundary condition on this crystal's own Fermi surface. That isn't the one that the free-electron formula would fit, nor the share that keeps its wavevector. The added resistivity times the thickness is for one such face on a film that is much thicker than the mean free path, and doesn't depend on that path. Both are means over the current's directions in the face, unless one is named. A point defect's cross-section is the rise in drift_lost over the flat bare face's, times the area for each defect. The atoms are frozen. Left out are roughness on scales beyond the cell, any conduction by surface states or by a covering layer itself, collisions while an electron lingers at the face, and a thin film's own quantised bands. This method missed its lab check. The main method differed from 14 measured rises in resistivity of thin single-crystal films, of 6 elemental metals, by a factor of 1.8 on average (all too low), with a guessed roughness or cover and the other face diffuse. In the one magnet it was over fourfold too low. It differed from 12 measured effects of covering or roughening a face by a factor of 2.0 on average, and on differences between one metal's covers did hardly better than predicting none. Nearly all of those measurements are from one laboratory. No compound has a firm check. Earlier calculations of scattering at faces missed too. For adsorbates in eight small cells, a cutoff of 570 eV, a thicker slab and a denser self-consistent mesh each moved drift_lost by at most 1.5%, four times the summed k-points by at most 3% (but one bare face's by 7%), and a deeper and finer relaxation by at most 6%. Cells 1.5 times as wide moved it by at most 3% for four rough faces and by +13% for an oxidised one, and raised four lone adsorbates' cross-sections by 0 to 23%. A smearing of 0.2 eV can itself change a face's reflections. Quantum wave packets, in tight-binding models fitted to DFT, were run on wide unrelaxed films 4 to 10 nm thick, with a lifetime of 15 fs. Their rise over the bulk's resistivity was the following multiple of this model's for the same finite film: 1.07 to 1.4 for rough Cu(111) and Cu(100), 1.4 to 1.6 for rough Rh(111), 1.6 to 2.4 for rough Mo(100), 0.8 to 0.9 for flat Cu(111), 1.2 to 1.3 for flat Rh(111), and 1.6 to 1.9 for flat Mo(100). On flat Cu(100) they gave a rise of 2 to 4%, where this model gives under 0.5%."], "members": [{"member": "RuAl(100), ending in Al"}, {"member": "RuAl(110)", "r²SCAN": 0.72, "PBEsol": 0.72, "LAK": 0.738}]}, {"quantity": "one face's added resistivity times the film's thickness, in µΩ cm nm", "methods_and_checks": ["Plane-wave PAW DFT in the DFT code gave the probabilities with which the face reflects each Bloch state at the Fermi level of a half-infinite crystal into each other one. Boltzmann's equation then gave what that costs a current along the face, with the crystal's own band velocities and one mean free path for all states. Nothing is fitted. Structures were relaxed in r²SCAN (with rVV10 under a sheet), in cells about 1 nm wide, but for steps and ordered layers. A learned potential first relaxed any defects and roughness, and annealed or melted any cover that was laid at random, which may have ordered. All methods share those structures. Faces and their endings were chosen by their geometry, and not by their energies. drift_lost is 0 for a face that keeps every electron's velocity along it, and 1 for a diffuse one, and it passes 1 where electrons are turned back. One minus it is the specularity that gives a thick film the same resistivity under Fuchs' boundary condition on this crystal's own Fermi surface. That isn't the one that the free-electron formula would fit, nor the share that keeps its wavevector. The added resistivity times the thickness is for one such face on a film that is much thicker than the mean free path, and doesn't depend on that path. Both are means over the current's directions in the face, unless one is named. A point defect's cross-section is the rise in drift_lost over the flat bare face's, times the area for each defect. The atoms are frozen. Left out are roughness on scales beyond the cell, any conduction by surface states or by a covering layer itself, collisions while an electron lingers at the face, and a thin film's own quantised bands. This method missed its lab check. The main method differed from 14 measured rises in resistivity of thin single-crystal films, of 6 elemental metals, by a factor of 1.8 on average (all too low), with a guessed roughness or cover and the other face diffuse. In the one magnet it was over fourfold too low. It differed from 12 measured effects of covering or roughening a face by a factor of 2.0 on average, and on differences between one metal's covers did hardly better than predicting none. Nearly all of those measurements are from one laboratory. No compound has a firm check. Earlier calculations of scattering at faces missed too. For adsorbates in eight small cells, a cutoff of 570 eV, a thicker slab and a denser self-consistent mesh each moved drift_lost by at most 1.5%, four times the summed k-points by at most 3% (but one bare face's by 7%), and a deeper and finer relaxation by at most 6%. Cells 1.5 times as wide moved it by at most 3% for four rough faces and by +13% for an oxidised one, and raised four lone adsorbates' cross-sections by 0 to 23%. A smearing of 0.2 eV can itself change a face's reflections. Quantum wave packets, in tight-binding models fitted to DFT, were run on wide unrelaxed films 4 to 10 nm thick, with a lifetime of 15 fs. Their rise over the bulk's resistivity was the following multiple of this model's for the same finite film: 1.07 to 1.4 for rough Cu(111) and Cu(100), 1.4 to 1.6 for rough Rh(111), 1.6 to 2.4 for rough Mo(100), 0.8 to 0.9 for flat Cu(111), 1.2 to 1.3 for flat Rh(111), and 1.6 to 1.9 for flat Mo(100). On flat Cu(100) they gave a rise of 2 to 4%, where this model gives under 0.5%."], "members": [{"member": "RuAl(100), ending in Al"}, {"member": "RuAl(110)", "r²SCAN": 7.85, "PBEsol": 7.82, "LAK": 8.08}]}]}